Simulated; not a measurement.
{"formula": "RbKSiSe3", "space_group": "C2/m", "property": "electric field gradients and quadrupole couplings", "method": {"name": "r²SCAN+rVV10", "program": "dft", "known_error": "In our tests on 74 crystals, 83 quadrupole couplings of various elements lay typically 10% from the measured ones, and within 25% four times in five, though small ones can be far off."}, "notes": ["The gradients are for atoms at rest. Vzz is the tensor's principal value of largest size. A coupling is the size of eQVzz/h, for the isotope's tabulated quadrupole moment Q (Stone, IAEA, INDC(NDS)-0833, 2021). A site's number counts its element's sites in the structure's order.", "The remaining notes are on the crystal's structure and ground state.", "The gap in r²SCAN+rVV10 is typically 20 to 30% too narrow, by our tests."], "structure": {"cell": {"a": 13.546, "b": 6.979, "c": 9.805, "beta": 125.83}, "sites": [["Rb", "4i", 0.1954, 0, 0.8186], ["K", "4i", 0.4152, 0, 0.6324], ["Si", "4i", 0.121, 0, 0.1864], ["Se", "4g", 0, 0.2483, 0], ["Se", "4i", 0.1164, 0, 0.4083], ["Se", "4i", 0.303, 0, 0.2348]], "relaxed_in": "r²SCAN+rVV10", "starting_structure": "a calculated one from the Open Quantum Materials Database"}, "values": {"sites": {"Rb": {"Vzz_1e21_V_per_m2": 2.8, "asymmetry": 0.01, "isotope": "87Rb", "quadrupole_coupling_size_MHz": 9.04, "highest_NQR_line_MHz": 4.52}, "K": {"Vzz_1e21_V_per_m2": 0.91, "asymmetry": 0.71, "Vzz_axis": "at 50° to its shortest bond (to Se)", "isotope": "39K", "quadrupole_coupling_size_MHz": 1.33, "highest_NQR_line_MHz": 0.72}, "Si": {"Vzz_1e21_V_per_m2": -3.16, "asymmetry": 0.68}, "Se1": {"Vzz_1e21_V_per_m2": -28.5, "asymmetry": 0.5}, "Se2": {"Vzz_1e21_V_per_m2": 30.4, "asymmetry": 0.15}, "Se3": {"Vzz_1e21_V_per_m2": 29.9, "asymmetry": 0.15}}}, "ground_state": {"method": "r²SCAN+rVV10", "program": "dft", "energy_above_hull_meV_per_atom": 0, "magnetic_order": "none"}, "run_times": {"this_property": ["r²SCAN+rVV10 single point with electric field gradients (12 atoms, 108 k-points): 12 s on 16 vCPUs (Intel Xeon)."]}}